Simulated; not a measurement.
{"formula": "AgRhS2", "space_group": "R3m", "property": "band gap", "method": {"name": "HSE06, without phonons or spin–orbit coupling, but for the values that name the coupling", "program": "dft", "known_error": "In our tests on 13 compounds of Ru, Rh or Os without moments, to which it gave under 2.3 eV, HSE06's gap was always wider than the measured one, by 0.35 eV on average."}, "notes": ["HSE06's band edges were sought on its k-mesh, at points where the ground state's bands lie at or near their edges, and where its own levels pointed to a narrower gap. So a place that symmetry doesn't fix is usually taken from those bands, and is only rough.", "Coordinates of k are in the reciprocal axes of the conventional cell."], "caution": "The crystal's structure or ground state is in some doubt; see the notes after the results.", "values": {"band_gap_eV": 1.6, "gap_type": "indirect", "valence_top_at": "near k = (0.17, 0.17, 0)", "conduction_bottom_at": "near k = (0.28, 0, 0.87)", "least_direct_gap_eV": 1.81, "least_direct_gap_at": "near k = (0.27, 0, 0.85)", "band_gap_with_spin_orbit_eV": 1.59}, "structure": {"cell": {"a": 3.545, "c": 20.016}, "sites": [["Ag", "3a", 0, 0, 0], ["Rh", "3a", 0, 0, 0.1541], ["S", "3a", 0, 0, 0.4235], ["S", "3a", 0, 0, 0.8793]], "relaxed_in": "r²SCAN", "starting_structure": "a calculated one from the Alexandria database"}, "ground_state": {"method": "r²SCAN", "program": "dft", "energy_above_hull_meV_per_atom": 38, "band_gap_eV": 0.81, "magnetic_order": "none"}, "notes_on_the_results": {"notes": ["The gap with spin–orbit coupling is HSE06's, less the 0.01 eV that the coupling takes from the gap in r²SCAN on this structure.", "The remaining notes are on the crystal's structure and ground state.", "The crystal lies 38 meV per atom above another structure of this formula, one from OQMD in space group P2_1/m."]}, "run_times": {"this_property": ["HSE06 single point with band energies (4 atoms, 256 k-points, bands at 5 k-points): 27 s on 16 vCPUs (AMD EPYC).", "r²SCAN+SOC single point with band energies (4 atoms, 242 k-points, with a search for the band edges over many further k-points): 7 s on 16 vCPUs (AMD EPYC).", "Together these used 9.1 vCPU-minutes.", "Of these, the runs added for a study of the band edges with spin–orbit coupling (methods run: r²SCAN+SOC) used 1.9 vCPU-minutes.", "A calculation may also rest on runs that weren't added for it."]}}